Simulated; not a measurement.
{"formula": "C18H12Br2S4", "space_group": "P2_1/c", "property": "orbital make-up of the electronic states", "method": {"name": "r²SCAN+rVV10, with Löwdin's projections of the states", "program": "our DFT code", "known_error": "In our tests on 61 crystals, our DFT code and VASP agreed within 0.05 eV on a centre and 1 point on a share nine times in ten, but another choice of orbitals often changes a share by 10 to 60% of itself, and typically moves a centre by 0.1 eV, or by 0.3 for an early metal's d and 0.7 for a metal's p."}, "notes": ["Our DFT code projects the states on free atoms' orbitals, made orthogonal by Löwdin's method, and our own script averages over energy, so counts and shares are approximate.", "A shell's centre is the mean energy of the middle 80% of its filled states, over all its element's atoms, and its marks are the means around their 10% and 90% points. Its count includes its share of the bonds, so a formally empty shell has one too.", "Energies are from the valence-band top, and states are counted down to −12 eV, or −17 for C 2p, S 3p and Br 4p. A shell may have gaps between its marks, so its centre is a mean and needn't be a level. Weight in a distant band can pull a mark far out, and the centre too.", "The shares of the highest filled and the lowest empty state are means over any states that are degenerate with them. Those within 0.3 eV can differ, since a flatter band nearby can outweigh that state.", "The rest of the states lies in shells that aren't named, such as most elements' outer s, or in no orbital, as between the atoms.", "These states are calculated without spin–orbit coupling, which would split Br 4p."], "caution": "The crystal's structure or ground state is in some doubt; see the notes after the results.", "values": {"filled_shells": {"C 2p": {"electrons_per_atom": 3.1, "centre_eV": null, "lower_mark_eV": null, "upper_mark_eV": -1.8}, "H 1s": {"electrons_per_atom": 0.6, "centre_eV": -6.43, "lower_mark_eV": -9.7, "upper_mark_eV": -4.4}, "S 3p": {"electrons_per_atom": 3.9, "centre_eV": -4.5, "lower_mark_eV": null, "upper_mark_eV": -1.8}, "Br 4p": {"electrons_per_atom": 5.0, "centre_eV": -3.91, "lower_mark_eV": -7.2, "upper_mark_eV": -2.4}}, "shares_within_0.3_eV_of_the_valence_band_top_percent": {"C 2p": 90, "Br 4p": 5, "S 3p": 2, "H 1s": 1, "the rest": 2}, "shares_within_0.3_eV_of_the_conduction_band_bottom_percent": {"C 2p": 71, "S 3p": 22, "Br 4p": 2, "H 1s": 1, "the rest": 4}, "shares_of_the_highest_filled_state_percent": {"C 2p": 90, "Br 4p": 6, "S 3p": 1, "H 1s": 1, "the rest": 2}, "shares_of_the_lowest_empty_state_percent": {"C 2p": 72, "S 3p": 21, "Br 4p": 2, "H 1s": 1, "the rest": 4}}, "structure": {"cell": {"a": 7.017, "b": 10.275, "c": 13.036, "beta": 107.88}, "sites": [["C", "4e", 0.0381, 0.0548, 0.4785], ["C", "4e", 0.0614, 0.2401, 0.3803], ["C", "4e", 0.0632, 0.6432, 0.099], ["C", "4e", 0.2603, 0.2278, 0.4415], ["C", "4e", 0.2654, 0.5905, 0.5294], ["C", "4e", 0.3083, 0.7415, 0.3832], ["C", "4e", 0.3618, 0.544, 0.6299], ["C", "4e", 0.3848, 0.6773, 0.4909], ["C", "4e", 0.4263, 0.194, 0.936], ["H", "4e", 0.0083, 0.1807, 0.8239], ["H", "4e", 0.1134, 0.5655, 0.4835], ["H", "4e", 0.1771, 0.6894, 0.3335], ["H", "4e", 0.2235, 0.6391, 0.138], ["H", "4e", 0.2639, 0.6575, 0.8903], ["H", "4e", 0.4207, 0.743, 0.3407], ["S", "4e", 0.2905, 0.0931, 0.5253], ["S", "4e", 0.3994, 0.1035, 0.8196], ["Br", "4e", 0.2588, 0.0675, 0.2136]], "relaxed_in": "r²SCAN+rVV10", "starting_structure": "a measured one from the Crystallography Open Database"}, "ground_state": {"method": "r²SCAN+rVV10", "program": "our DFT code", "energy_above_hull_meV_per_atom": 194, "magnetic_order": "none"}, "notes_on_the_results": {"notes": ["Part of C 2p lies far down, among the s bands, which pull its lower mark down to −12.5 eV, and can pull its centre too, which comes out at −6.26 eV, so neither is given as a value.", "Part of S 3p lies far down, among the s bands, which pull its lower mark down to −9.0 eV, so that isn't given as a value.", "The remaining notes are on the crystal's structure and ground state.", "Its volume ends 5% smaller than in the measured structure from which it began. The calculation leaves out thermal and zero-point expansion.", "In our tests on crystals of molecules, so narrow a gap in r²SCAN+rVV10 was typically 25 to 40% narrower than HSE06's, which may itself be too narrow."]}, "run_times": {"this_property": ["Our DFT code, r²SCAN+rVV10 single point with density of states (72 atoms, 36 k-points, 240-point k-mesh for the density of states): 1.9 min on 16 vCPUs (AMD EPYC)."]}}